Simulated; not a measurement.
{"formula": "K3Cu2CrCl9", "space_group": "P-3m1", "property": "band gap", "method": {"name": "HSE06, without phonons or spin–orbit coupling", "program": "The DFT code, with its own PAW data", "known_error": "In our tests on 44 magnetic insulators of 3d metals, HSE06 missed the measured gap, mostly an edge of absorption, by 0.7 eV on average, and was usually too wide."}, "notes": ["HSE06 can hold up moments and open a false gap in a compound that is really a metal, as many with one d electron or a mixed valence are.", "The remaining notes are on the crystal's structure and ground state.", "r²SCAN binds monovalent Cu in halides too weakly against divalent Cu and the metal, by 0.3 to 0.5 eV for each Cu atom in our tests against measurement. So it makes the real CuCl, CuBr and CuI unstable, and halides with less Cu too stable.", "r²SCAN+U can choose the wrong magnetic order, or give one to a crystal that really has none."], "caution": "The crystal's structure or ground state is in some doubt; see the notes after the results.", "structure": {"cell": {"a": 6.865, "c": 8.434}, "sites": [["K", "1a", 0, 0, 0], ["K", "2d", "1/3", "2/3", 0.3278], ["Cu", "2d", "1/3", "2/3", 0.8488], ["Cr", "1b", 0, 0, 0.5], ["Cl", "3e", 0.5, 0, 0], ["Cl", "6i", 0.1635, 0.8365, 0.6618]], "relaxed_in": "r²SCAN+U (U = 1 eV on Cr)", "starting_structure": "a calculated one from the Alexandria database"}, "values": {"band_gap_eV": 0.4, "gap_type": null, "least_direct_gap_eV": null, "sizes_of_the_largest_moments_within_atomic_spheres_μB": {"Cr": 2.92, "Cu": 0.34, "Cl": 0.13}}, "ground_state": {"method": "r²SCAN+U", "program": "dft", "energy_above_hull_meV_per_atom": 27, "band_gap_eV": 0.0, "magnetic_order": "ferromagnetic"}, "notes_on_the_results": {"notes": ["By itself the majority spin has a gap of 2.05 eV, and the minority spin one of 0.40.", "The band edges were sought over the whole zone, but the least direct gap wasn't.", "HSE06's state is the lowest that the DFT code found in a search among other orbitals, spin states and valences, in the ground state's cell and magnetic order.", "It lies 6.7 meV per atom below the state that HSE06 reaches without a search, which has no gap.", "Its electrons have less symmetry than the structure, which wasn't relaxed in that state.", "A distortion would probably widen the gap.", "The search can miss a lower state, and doesn't try orders of the charges or orbitals that need a larger cell.", "The gap is from a k-mesh of 64 points, and changes by under 1% on one of 216.", "The remaining notes are on the crystal's structure and ground state.", "The Cr ions lie on a symmetry axis and, by a rough count from the net moment, may have their d level partly filled. Uniform strains that split it led to no clearly lower state, but no run started from a Jahn–Teller distortion that alternates from ion to ion. So r²SCAN+U could have missed a gap that needs such a distortion, or an order of the orbitals or charges.", "The ground state's Fermi level lies about 0.2 eV below a gap of about 0.4 eV, with 1 hole between them for every 15 atoms.", "The crystal comes out as a metal with its U, which suits insulators: a U favours moments, and an order of charges or orbitals that would open a gap can be missed."]}, "run_times": {"this_property": ["HSE06 single point (15 atoms, 4×4×4 k-mesh, spin-polarised): 44 s on 16 vCPUs (Intel Xeon).", "HSE06 search for a lower state of the electrons (15 atoms, 4×4×4 k-mesh, spin-polarised): 6.4 min on 16 vCPUs (Intel Xeon).", "HSE06 single point with a search for the band edges (15 atoms, 4×4×4 k-mesh, spin-polarised): 41 s on 16 vCPUs (Intel Xeon).", "HSE06 single point with a search for the band edges, on a denser k-mesh (15 atoms, 6×6×6 k-mesh, spin-polarised): 2.1 min on 16 vCPUs (Intel Xeon).", "Together these used 2.6 vCPU-hours."]}}